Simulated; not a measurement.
{"formula": "Mg2Cd2Te3Se", "space_group": "C2", "property": "point defect", "of": {"defect": "F on Te's site", "site": ["Te", "2a", 0, 0.2572, 0]}, "method": {"name": "r²SCAN+rVV10 supercell at one k-point, searched from several starting structures in PBEsol, corrected for its size, and set against HSE06's band edges", "program": "VASP 6.6.1, with our DFT code for the band edges and the permittivity, and pydefect 0.10.1 for the correction"}, "notes": ["Charges from +1 to −1 were calculated, in a supercell of 48 atoms whose images lie 11.9 Å apart. There, at one mean-value k-point, away from Γ, VASP relaxed twelve defect structures with PBEsol, and then, with r²SCAN+rVV10, the best at each charge that the defect held. A relaxation stops, often at its first step in the second functional, once it is predicted to gain under 4 meV more in the first or 8 meV in the second, and that gain is counted. One that runs out of steps may have up to 50 meV left. The size correction (after Kumagai and Oba) uses a static permittivity of 8.5 to 8.6 by axis. Of two sites it is on the one that is lowest at a charge of +1, by 0.21 eV in PBEsol. Its other charges were started only there, and on another site its levels may differ.", "F₂ is taken as no richer than at 1000 K and 1 bar, and all else is at 0 K.", "Only the nearest neighbours are listed, so longer bonds may be left out.", "The remaining notes are on the crystal's structure and ground state.", "The gap in r²SCAN+rVV10 is typically 20 to 30% too narrow, by our tests.", "With spin–orbit coupling a gap in r²SCAN+rVV10 is usually too narrow, so it needn't be nearer the real one than the gap without."], "caution": "Some of these results are doubtful; see the notes after them.", "structure": {"cell": {"a": 14.217, "b": 6.359, "c": 6.354, "beta": 116.51}, "sites": [["Mg", "4c", 0.1182, 0, 0.3837], ["Cd", "4c", 0.1219, 0.5252, 0.8632], ["Te", "2a", 0, 0.2572, 0], ["Te", "4c", 0.2498, 0.2652, 0.7406], ["Se", "2b", 0, 0.77, 0.5]], "relaxed_in": "r²SCAN+rVV10", "starting_structure": "a calculated one from the Open Quantum Materials Database"}, "values": {"host_band_gap_eV": 2.32, "stable_charges": [1, -1], "transition_levels": [{"charges": "+1/-1", "above_valence_band_eV": 1.56, "below_conduction_band_eV": 0.76}], "formation_energy_with_fermi_level_at_valence_band_top_eV": {"+1": 0.2, "-1": 3.33}, "formation_energy_with_fermi_level_in_mid_gap_eV": 1.36, "growth_for_these_energies": {"favours_the_defect": "most", "chemical_potentials_from_elements_at_0_K_eV": {"F": -5.3, "Te": -1.03}, "in_equilibrium_with": ["the phases into which the crystal would decompose, in its place", "elemental Cd", "solid CdTe from the Materials Project", "solid MgTe from the Materials Project", "solid MgF₂ from the Materials Project"]}}, "ground_state": {"method": "r²SCAN+rVV10", "program": "our DFT code", "energy_above_hull_meV_per_atom": 42, "magnetic_order": "none"}, "notes_on_the_results": {"notes": ["Aligned by the mean electrostatic potential, HSE06's valence-band top lies 0.26 eV below r²SCAN+rVV10's, and its conduction-band bottom 0.11 eV above r²SCAN+rVV10's, whose gap is 1.95 eV with the supercell's settings. These values leave out spin–orbit coupling, which narrows the ground state's gap by 0.20 eV. Unless it is said below, a deep level stays put while those edges move, so its depth changes by that edge's shift.", "The level (+1/−1) takes more than one electron at once (negative U), and there the charge 0 lies 0.25 eV higher with its electron self-trapped (and its self-interaction taken out).", "At a charge of +1, it has 2 Mg at 1.91 Å, where Te had 2 Mg at 2.79 Å and 2 Cd at 2.83 Å (of which 2 Cd are now 4.33 to 4.47 Å away), and lies 1.2 Å off the site, and 2 Cd atoms have moved 0.7 to 0.8 Å away from the defect's site. At a charge of −1, it has 2 Mg at 1.91 Å, where Te had 2 Mg at 2.79 Å and 2 Cd at 2.83 Å (of which 2 Cd are now 3.41 to 3.45 Å away), and lies 1.5 Å off the site, and 2 Cd atoms have moved 0.8 to 0.9 Å towards the defect's site.", "These energies put the crystal 42 meV per atom above its competing phases of other formulas, so it is taken as level with them, which narrows the chemical potentials' range or fixes them.", "The following capture's numbers are only for information, and aren't settled, since one of its two states is never stable. At a charge of 0 the defect can capture a hole from the valence-band top, which frees 1.82 eV. The atoms then move, by 12.6 amu^½ Å in mass-weighted distance, and give 0.91 eV to phonons, so the emission peaks at 0.91 eV. Of that relaxation, 0.09 eV is the correction for the cell's size, mostly for the ions' polarisation beyond it. The motion and its forces are only those within the cell. By the forces that set off that motion, the phonons' mean energy is 14 meV, and so the Huang–Rhys factor is 64. That makes the band 0.27 eV wide at half its height in the cold, and 0.52 eV at 300 K. The two states' parabolas cross 0.23 eV up, which is the classical barrier to capture without light. Any error in HSE06's gap passes into these energies. This capture is at the level (+1/0), 1.82 eV above the valence-band top and 0.51 eV below the conduction-band bottom. That isn't among the levels above, since the state at a charge of 0 misses being stable by 0.25 eV where it comes nearest. In that state the electron traps itself. 43% of its orbital is on one Cd, with 22% in all on two Te and 11% on one Se nearby. The Cd's bond to Se, of 2.59 Å, lengthens by 0.16 Å, and its 2 bonds to Te, of 2.76 Å, lengthen by 0.17 Å. The Cd moves 1.11 Å relative to those neighbours.", "With the Fermi level at the valence-band top, the formation energy is 2.02 eV at a charge of 0. By these runs that charge is never stable."], "on_the_method": {"known_error": "Twenty donors' levels were 0.15 eV from measured ones on average, but the seven deeper than 0.1 eV were 0.4 off and the worst 1.4; formation energies were 0.5 eV off for Schottky and Frenkel pairs, nearly all in halides, and a like calculation of neutral oxygen vacancies was 0.8 eV off."}}, "run_times": {"this_property": ["Our DFT code, r²SCAN single point, 2 runs (8 atoms): 16 s (32 k-points) and 25 s (147 k-points) on 4 vCPUs (Intel Xeon).", "Our DFT code, r²SCAN single point with band energies, 2 runs (8 atoms, 32 k-points): 8 s (bands at 5 k-points) and 28 s (bands at 85 k-points) on 4 vCPUs (Intel Xeon 6975P-C).", "Our DFT code, HSE06 single point (8 atoms, 32 k-points): 58 s on 16 vCPUs (AMD EPYC).", "Our DFT code, r²SCAN single point with band energies (8 atoms, 75 k-points, bands at 4 k-points): 17 s on 4 vCPUs (AMD EPYC).", "Our DFT code, r²SCAN DFPT Γ-point phonons, permittivity and Born charges with their ground state (8 atoms, 60 k-points, 6×6×6 k-mesh for the density and further k-points of its own for the field's response): 1.8 min on 16 vCPUs (AMD EPYC).", "pydefect, finite-size charge corrections, 17 runs: 2 to 3 s each on 4 vCPUs (AMD EPYC), summing to 50 s.", "Its runs, timed or not, include those on the perfect crystal, and any on an element, but not those behind its hull of competing phases."]}}